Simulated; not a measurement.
{"material": "amorphous Ti₀.₆Al₀.₄O₁.₁N₀.₄₇ on Si", "family": "amorphous insulators on silicon, germanium and other cubic channels", "design": {"channel": "Si", "host": "Ti", "guest": "Al", "share": 0.4, "nitrogen": 0.3}, "what": "one cell of amorphous Ti₀.₆Al₀.₄O₁.₁N₀.₄₇", "formula": "Al18Ti27N22O48", "method": "Quenched from the melt with the learned potential PET-MAD, which also gave the vibrations, and relaxed with its cell in r²SCAN (our DFT code). The gap with vibrations is from one snapshot, so its difference from the gap at rest is noisy. A gap is at Γ. It passes over one filled level for every 20 anions, and up to as many empty ones that are spread over fewer than ten atoms. The optical permittivity is from r²SCAN in VASP.", "check_against_measurements": {"summary": "This method failed its check, against internal photoemission from one group on 12 channels and photoemission from seven groups on silicon. Between channels, a change in the insulator's conduction edge over the channel's valence edge was 0.68 eV off (root mean square), where 0.5 was allowed and predicting no change gives 0.70. A change of insulator was 0.69 eV off for electrons, against 0.64, and 0.87 for holes, against 0.92. Without silica, both were about twice as far off as predicting no change. Against internal photoemission, the conduction edges of insulators other than silica lay 0.5 eV too low on silicon, on average, and 0.5 eV too high on germanium. Barriers for holes were 0.7 eV too high on average, and Al₂O₃'s and HfO₂'s on silicon 0.9 to 2.3 eV too high. Nine of the alloy channels weren't compared, SiGe among them. The channel's gap, which the barrier for electrons subtracts, is unchecked, as are the density, the permittivity and the bonds.", "properties": {}}, "caveats": ["By our own rule, a cell is partly crystallised if its cations' strongest Bragg peak is over half a perfect crystal's. Glassy ones have 0.15 to 0.4 of it, and some lie between.", "The hybrid's gaps of these glasses can miss those of real films by about 2 eV either way. Silica's is 9.9 eV against a measured 8.9 (Afanas'ev and Stesmans, 2000)."], "quench_ps": 14.4, "partly_crystallised": false, "density_g_cm3": 3.574, "optical_permittivity_zz": 5.314, "gap_ev": {"r2scan": 2.638, "hse06": 3.604, "dielectric_dependent_pbe0": 3.844, "dielectric_dependent_pbe0_with_vibrations": 3.594}, "cations": {"Al": {"anions_around": 4.389, "median_bond_angstrom": 1.837}, "Ti": {"anions_around": 5.556, "median_bond_angstrom": 1.977}}, "largest_force_left_ev_angstrom": 0.034, "structure_from_learned_potential": {"lattice_angstrom": [[10.999, 0.0, 0.0], [0.0, 10.999, 0.0], [0.0, 0.0, 10.999]], "sites_fractional": [["N", 0.3038, 0.3604, 0.3652], ["O", 0.274, 0.8365, 0.3968], ["O", 0.6167, 0.4793, 0.0924], ["N", 0.8949, 0.8822, 0.8586], ["Ti", 0.7321, 0.9646, 0.7581], ["Ti", 0.7363, 0.6466, 0.8493], ["Al", 0.9818, 0.4693, 0.1174], ["Ti", 0.353, 0.7038, 0.3251], ["N", 0.2609, 0.2222, 0.1372], ["O", 0.7871, 0.7994, 0.4129], ["O", 0.5496, 0.3235, 0.2689], ["Ti", 0.5597, 0.0688, 0.548], ["Ti", 0.1061, 0.1045, 0.6163], ["O", 0.7031, 0.6628, 0.6722], ["Al", 0.0969, 0.2142, 0.0834], ["Ti", 0.3403, 0.3272, 0.008], ["Al", 0.6052, 0.3215, 0.1131], ["O", 0.2616, 0.2466, 0.8653], ["O", 0.986, 0.7256, 0.5839], ["Al", 0.1545, 0.8542, 0.2006], ["O", 0.8976, 0.4583, 0.5699], ["Al", 0.522, 0.1522, 0.894], ["O", 0.5165, 0.7239, 0.0189], ["Al", 0.6879, 0.2691, 0.7222], ["O", 0.8648, 0.9218, 0.6213], ["N", 0.1703, 0.5442, 0.6931], ["Al", 0.8615, 0.4384, 0.3982], ["Ti", 0.9927, 0.0032, 0.9464], ["O", 0.5579, 0.7393, 0.5091], ["O", 0.6837, 0.1815, 0.1499], ["N", 0.4017, 0.0351, 0.9296], ["O", 0.5924, 0.9295, 0.0822], ["O", 0.0934, 0.9401, 0.5523], ["Al", 0.5787, 0.7853, 0.1531], ["O", 0.8799, 0.0772, 0.0368], ["N", 0.8781, 0.5603, 0.7918], ["N", 0.026, 0.8762, 0.0753], ["O", 0.4776, 0.5677, 0.3426], ["O", 0.2469, 0.5946, 0.4359], ["Ti", 0.3169, 0.2655, 0.5076], ["Ti", 0.9113, 0.4009, 0.8765], ["Ti", 0.491, 0.4413, 0.7361], ["O", 0.7298, 0.5443, 0.4455], ["Ti", 0.4679, 0.5578, 0.9831], ["N", 0.3669, 0.4789, 0.1159], ["O", 0.7993, 0.2963, 0.8324], ["O", 0.0671, 0.7328, 0.8123], ["N", 0.6578, 0.0476, 0.8934], ["Ti", 0.9994, 0.8816, 0.7194], ["O", 0.7944, 0.29, 0.4091], ["Ti", 0.2253, 0.3779, 0.7451], ["Al", 0.5946, 0.1697, 0.2893], ["Ti", 0.9641, 0.7484, 0.971], ["O", 0.9617, 0.1921, 0.5679], ["N", 0.2435, 0.712, 0.1929], ["O", 0.6057, 0.5457, 0.8671], ["O", 0.0477, 0.6065, 0.0373], ["O", 0.8068, 0.6898, 0.0118], ["Ti", 0.1692, 0.4594, 0.3602], ["Al", 0.7418, 0.9404, 0.3516], ["O", 0.2123, 0.8963, 0.879], ["Ti", 0.9392, 0.8449, 0.4734], ["O", 0.4599, 0.6083, 0.6826], ["Ti", 0.5341, 0.8861, 0.9208], ["O", 0.8712, 0.4977, 0.2424], ["O", 0.6546, 0.4123, 0.6557], ["N", 0.2771, 0.7686, 0.6416], ["O", 0.6834, 0.6796, 0.2174], ["Ti", 0.8124, 0.1508, 0.4907], ["O", 0.1319, 0.0955, 0.9799], ["N", 0.0533, 0.0437, 0.7672], ["N", 0.7143, 0.1312, 0.6343], ["Ti", 0.6224, 0.6605, 0.3852], ["Al", 0.7185, 0.0423, 0.0647], ["O", 0.7781, 0.9567, 0.1983], ["O", 0.4722, 0.2065, 0.5257], ["Al", 0.4286, 0.4286, 0.2729], ["O", 0.0315, 0.8641, 0.3126], ["N", 0.6554, 0.0686, 0.4065], ["O", 0.5383, 0.2609, 0.7798], ["O", 0.4251, 0.9709, 0.4864], ["Ti", 0.5567, 0.7575, 0.6816], ["Al", 0.0162, 0.6145, 0.7059], ["Ti", 0.3674, 0.087, 0.1075], ["Al", 0.1949, 0.124, 0.2799], ["Al", 0.3969, 0.947, 0.3254], ["Al", 0.7581, 0.5248, 0.6122], ["N", 0.6615, 0.8122, 0.8274], ["N", 0.387, 0.4441, 0.8742], ["N", 0.1758, 0.2726, 0.6146], ["Ti", 0.219, 0.5885, 0.0894], ["Al", 0.0169, 0.3456, 0.5933], ["O", 0.1242, 0.4734, 0.2019], ["N", 0.4835, 0.2449, 0.0286], ["Ti", 0.2477, 0.0653, 0.8452], ["N", 0.0387, 0.135, 0.2215], ["N", 0.3596, 0.41, 0.6281], ["O", 0.0324, 0.3442, 0.02], ["O", 0.8444, 0.4632, 0.0252], ["N", 0.4865, 0.807, 0.2866], ["Al", 0.7569, 0.5625, 0.1253], ["Ti", 0.2615, 0.7578, 0.8187], ["O", 0.4669, 0.0812, 0.2513], ["O", 0.0338, 0.3928, 0.424], ["O", 0.8859, 0.0132, 0.3971], ["Ti", 0.2728, 0.9079, 0.5545], ["O", 0.4308, 0.8071, 0.8099], ["O", 0.2263, 0.1255, 0.436], ["Ti", 0.9494, 0.9951, 0.2177], ["Ti", 0.3018, 0.5876, 0.6003], ["O", 0.0352, 0.366, 0.7624], ["O", 0.5887, 0.9319, 0.6559], ["O", 0.2954, 0.647, 0.9485], ["O", 0.2753, 0.0462, 0.675], ["N", 0.2667, 0.9821, 0.2074]]}, "structure_after_r2scan": {"lattice_angstrom": [[10.917, -0.025, -0.021], [-0.025, 11.044, 0.196], [-0.021, 0.196, 11.002]], "sites_fractional": [["N", 0.3059, 0.3671, 0.3671], ["O", 0.282, 0.8327, 0.4004], ["O", 0.6158, 0.48, 0.0901], ["N", 0.8959, 0.8804, 0.8629], ["Ti", 0.7312, 0.9649, 0.7544], ["Ti", 0.7358, 0.6479, 0.8474], ["Al", 0.9827, 0.4661, 0.115], ["Ti", 0.3639, 0.7027, 0.3305], ["N", 0.258, 0.2211, 0.1401], ["O", 0.7777, 0.7997, 0.4154], ["O", 0.549, 0.32, 0.263], ["Ti", 0.5598, 0.0723, 0.5459], ["Ti", 0.1074, 0.1056, 0.6112], ["O", 0.7016, 0.6658, 0.6701], ["Al", 0.0945, 0.2101, 0.082], ["Ti", 0.3382, 0.3284, 0.0094], ["Al", 0.6044, 0.3222, 0.1068], ["O", 0.2641, 0.2446, 0.8677], ["O", 0.9818, 0.724, 0.5851], ["Al", 0.1563, 0.8488, 0.2078], ["O", 0.8898, 0.442, 0.5692], ["Al", 0.5194, 0.1527, 0.8935], ["O", 0.5154, 0.7255, 0.0198], ["Al", 0.6846, 0.2712, 0.7177], ["O", 0.8611, 0.9205, 0.6249], ["N", 0.1655, 0.5402, 0.6979], ["Al", 0.8607, 0.4393, 0.3998], ["Ti", 0.9957, 0.0033, 0.9438], ["O", 0.5438, 0.7322, 0.5088], ["O", 0.6845, 0.1825, 0.1412], ["N", 0.4003, 0.0343, 0.9334], ["O", 0.6022, 0.9244, 0.0768], ["O", 0.0913, 0.9391, 0.5524], ["Al", 0.5825, 0.7823, 0.152], ["O", 0.8822, 0.0776, 0.0308], ["N", 0.8729, 0.5542, 0.7814], ["N", 0.0281, 0.8741, 0.0806], ["O", 0.4846, 0.5691, 0.3387], ["O", 0.2519, 0.5963, 0.4408], ["Ti", 0.3174, 0.2699, 0.5099], ["Ti", 0.9077, 0.3963, 0.8751], ["Ti", 0.4902, 0.443, 0.7362], ["O", 0.7373, 0.5505, 0.4482], ["Ti", 0.4654, 0.5597, 0.9818], ["N", 0.3667, 0.4779, 0.1156], ["O", 0.7924, 0.2949, 0.8335], ["O", 0.066, 0.7335, 0.8148], ["N", 0.6554, 0.0476, 0.8866], ["Ti", 0.9969, 0.8831, 0.7214], ["O", 0.7945, 0.2904, 0.4008], ["Ti", 0.2235, 0.3755, 0.7466], ["Al", 0.5958, 0.1677, 0.2809], ["Ti", 0.9661, 0.7512, 0.9764], ["O", 0.9628, 0.1904, 0.5637], ["N", 0.2483, 0.7075, 0.2001], ["O", 0.6045, 0.5498, 0.8667], ["O", 0.0496, 0.6055, 0.0365], ["O", 0.8087, 0.686, 0.0093], ["Ti", 0.1718, 0.467, 0.3604], ["Al", 0.7383, 0.9421, 0.3524], ["O", 0.211, 0.8972, 0.8847], ["Ti", 0.9395, 0.8451, 0.4734], ["O", 0.4527, 0.6117, 0.6905], ["Ti", 0.5371, 0.885, 0.9198], ["O", 0.8733, 0.4962, 0.2405], ["O", 0.6516, 0.4186, 0.6564], ["N", 0.2699, 0.7688, 0.6437], ["O", 0.6869, 0.6754, 0.2161], ["Ti", 0.8121, 0.1517, 0.485], ["O", 0.1351, 0.0931, 0.9823], ["N", 0.0516, 0.0431, 0.7659], ["N", 0.7137, 0.1366, 0.6294], ["Ti", 0.6328, 0.6683, 0.388], ["Al", 0.7205, 0.0445, 0.0595], ["O", 0.7786, 0.9623, 0.1999], ["O", 0.4716, 0.2102, 0.5272], ["Al", 0.4346, 0.4315, 0.2728], ["O", 0.0306, 0.8567, 0.3186], ["N", 0.6558, 0.0714, 0.4044], ["O", 0.535, 0.2627, 0.7779], ["O", 0.4239, 0.977, 0.484], ["Ti", 0.5544, 0.7574, 0.6768], ["Al", 0.0174, 0.6181, 0.712], ["Ti", 0.3609, 0.0856, 0.1061], ["Al", 0.1937, 0.1236, 0.2832], ["Al", 0.4012, 0.9457, 0.3256], ["Al", 0.7663, 0.5275, 0.6209], ["N", 0.6629, 0.8123, 0.8251], ["N", 0.3855, 0.4461, 0.8763], ["N", 0.1755, 0.2701, 0.6188], ["Ti", 0.2203, 0.5898, 0.093], ["Al", 0.0153, 0.3425, 0.5959], ["O", 0.1257, 0.4714, 0.2013], ["N", 0.4806, 0.2439, 0.0256], ["Ti", 0.2488, 0.0655, 0.8439], ["N", 0.0358, 0.1314, 0.2218], ["N", 0.3573, 0.4121, 0.6303], ["O", 0.0345, 0.3439, 0.0196], ["O", 0.844, 0.4608, 0.0228], ["N", 0.4965, 0.811, 0.2882], ["Al", 0.7575, 0.5597, 0.1247], ["Ti", 0.2641, 0.7639, 0.8215], ["O", 0.4704, 0.0762, 0.2429], ["O", 0.0379, 0.3995, 0.4283], ["O", 0.8853, 0.0091, 0.3986], ["Ti", 0.2711, 0.9085, 0.5527], ["O", 0.4309, 0.8147, 0.8061], ["O", 0.222, 0.13, 0.4401], ["Ti", 0.95, 0.9914, 0.2172], ["Ti", 0.2978, 0.5913, 0.6061], ["O", 0.0315, 0.3586, 0.7641], ["O", 0.5925, 0.9315, 0.6479], ["O", 0.2974, 0.6485, 0.9495], ["O", 0.2761, 0.0438, 0.6756], ["N", 0.2636, 0.9815, 0.2149]]}, "run_times": ["r²SCAN and HSE06 on the channel's crystal in our DFT code (8 atoms): 26 s on 16 vCPUs (Intel Xeon).", "melt, quench and vibrations of the glass with PET-MAD, 6 runs (115 atoms): 2,040 to 2,178 s each on 4 vCPUs (AMD EPYC).", "r²SCAN relaxation of the glass in our DFT code, 6 runs (115 atoms): 214 to 501 s each on 16 vCPUs (AMD EPYC, Intel Xeon).", "levels of the glass in our DFT code, once with HSE06 and twice with dielectric-dependent PBE0, 6 runs (115 atoms): 278 to 1,029 s each on 16 vCPUs (AMD EPYC, Intel Xeon).", "melt and quench of the insulator on the channel with PET-MAD, 10 runs (230 atoms): 605 to 1,536 s each on 16 vCPUs (AMD EPYC, Intel Xeon).", "r²SCAN relaxation of the stack in our DFT code, 10 runs (230 atoms): 121 to 441 s each on 16 vCPUs (AMD EPYC, Intel Xeon)."]}